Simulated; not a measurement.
{"formula": "La2O2(CO3)", "space_group": "C2/c", "property": "lattice thermal conductivity", "of": {"temperature_K": 300}, "method": {"name": "the phonons' Boltzmann equation with three-phonon, four-phonon and isotope scattering, and wave-like tunnelling between branches, on forces from r²SCAN", "program": "The DFT code, and phono3py 4.13, with our own scripts for the force constants, the four-phonon rates and the isotopes' scattering", "known_error": "In our test of r²SCAN near 300 K on 44 crystals that are bonded in three dimensions, it lay typically 13% above single crystals' measured values and 50% above polycrystals', and one in ten was off by a factor of 2. Our first tests had four-phonon rates from the quartic constants alone. With this record's method, on r²SCAN's or r²SCAN+rVV10's forces from the DFT code, 68 crystals' conductivities near 300 K lay a median of 12% above their measured values, and missed them by a factor of 1.3 on average. Most of those have no molecular ion."}, "notes": ["The crystal is taken as perfectly ordered, and any mixing of its elements on one kind of site, as in a solid solution, would usually lower the conductivity, and greatly if their masses differ widely.", "The conductivity is a mean over directions, for the perfect lattice as it is at 0 K, whether or not that survives to this temperature.", "The force constants were fitted to the forces in 70 randomly displaced supercells, with Born charges found by perturbation theory with r²SCAN.", "The strongest bonds set the cubic forces' share, which says little of a loosely held atom.", "The carriers' medians are weighted by the heat that each mode carries, and that of the free path needn't be the product of the other two. These medians follow whichever modes still carry the heat, so more scattering can raise them.", "Branches are counted from the lowest at each wavevector.", "The phonons' mesh has 90 wavevectors, and a listed mode's share of the heat is that of all its equivalent wavevectors together. The modes nearest Γ also stand for the longer waves that the mesh misses, so their shares, and those of the lowest frequencies, depend on the mesh.", "Tunnelling between branches is in the conductivity, and is left out of the shares of the heat and of the medians.", "An element's sites are numbered in the order in which the structure lists them.", "Wavevectors q are in the reciprocal axes of the conventional cell.", "The remaining notes are on the crystal's structure and ground state.", "The gap in r²SCAN is typically 20 to 30% too narrow, by our tests."], "structure": {"cell": {"a": 12.234, "b": 7.064, "c": 16.494, "beta": 104.3}, "sites": [["La", "8f", 0.0518, 0.0871, 0.4051], ["La", "8f", 0.1136, 0.4185, 0.5969], ["La", "8f", 0.2164, 0.419, 0.9055], ["C", "4e", 0, 0.804, 0.25], ["C", "8f", 0.1931, 0.223, 0.2498], ["O", "4e", 0, 0.9851, 0.25], ["O", "8f", 0.0235, 0.2838, 0.8205], ["O", "8f", 0.0667, 0.4157, 0.4475], ["O", "8f", 0.103, 0.0815, 0.559], ["O", "8f", 0.1248, 0.2682, 0.1799], ["O", "8f", 0.1743, 0.2658, 0.321], ["O", "8f", 0.2168, 0.3677, 0.7514], ["O", "8f", 0.2296, 0.0844, 0.9408]], "relaxed_in": "r²SCAN", "starting_structure": "a calculated one from the Materials Project"}, "values": {"conductivity_W_per_m_K": 2.8, "conductivity_by_axis_W_per_m_K": {"a": 2.7, "b": 2.7, "c": 2.8}, "isotopically_pure_conductivity_W_per_m_K": 2.8, "conductivity_in_100_nm_grains_W_per_m_K": 2.0, "conductivity_by_axis_within_one_100_nm_grain_W_per_m_K": {"a": 2.0, "b": 2.0, "c": 2.1}, "frequency_below_which_heat_is_carried_in_100_nm_grains_cm-1": {"50%": 55, "90%": 143}, "percent_of_heat_by_the_lowest_three_branches_in_100_nm_grains": 54, "lattice_thermal_diffusivity_mm2_per_s": 1.3, "isochoric_heat_capacity_MJ_per_m3_K": 2.08, "heat_carriers": {"median_free_path_nm": 35, "median_speed_km_per_s": 2.7, "median_lifetime_ps": 11, "percent_of_heat_capacity_that_carries_half_the_heat": 0.47}, "frequency_below_which_heat_is_carried_cm-1": {"50%": 50, "90%": 122}, "percent_of_heat_by_frequency_cm-1": {"0 to 40": 32, "40 to 60": 36, "60 to 80": 14, "80 to 100": 5, "100 to 120": 3, "120 to 140": 3, "140 to 160": 1, "160 to 180": 1, "180 to 200": 1, "over 200": 4}, "percent_of_heat_by_branch": {"1": 26, "2": 20, "3": 16, "4": 6, "5": 13, "6": 1, "7 to 144": 18}, "modes_that_carry_the_most_heat": [{"branch": 5, "at": "q = (0, 0, 1/3)", "equivalent_wavevectors": 2, "frequency_cm-1": 47, "speed_km_per_s": 6.6, "lifetime_ps": 16, "percent_of_heat": 6.0}, {"branch": 3, "at": "q = (0, 1/5, 0)", "equivalent_wavevectors": 2, "frequency_cm-1": 50, "speed_km_per_s": 5.1, "lifetime_ps": 18, "percent_of_heat": 5.7}, {"branch": 3, "at": "q = (1/3, 0, 0)", "equivalent_wavevectors": 2, "frequency_cm-1": 51, "speed_km_per_s": 5.1, "lifetime_ps": 16, "percent_of_heat": 4.6}, {"branch": 1, "at": "q = (1/3, 0, 0)", "equivalent_wavevectors": 2, "frequency_cm-1": 25, "speed_km_per_s": 2.7, "lifetime_ps": 45, "percent_of_heat": 3.6}, {"branch": 1, "at": "q = (0, 1/5, 0)", "equivalent_wavevectors": 2, "frequency_cm-1": 25, "speed_km_per_s": 2.5, "lifetime_ps": 40, "percent_of_heat": 3.1}, {"branch": 1, "at": "q = (0, 0, 1/3)", "equivalent_wavevectors": 2, "frequency_cm-1": 22, "speed_km_per_s": 3.1, "lifetime_ps": 39, "percent_of_heat": 3.0}, {"branch": 2, "at": "q = (0, 0, 1/3)", "equivalent_wavevectors": 2, "frequency_cm-1": 22, "speed_km_per_s": 3.1, "lifetime_ps": 35, "percent_of_heat": 2.8}, {"branch": 2, "at": "q = (0, 1/5, 1/3)", "equivalent_wavevectors": 4, "frequency_cm-1": 36, "speed_km_per_s": 3.1, "lifetime_ps": 15, "percent_of_heat": 2.7}], "heat_capacity_weighted_anharmonic_linewidth_percent_of_frequency": 2.6, "cubic_forces_at_classical_thermal_displacements_percent_of_harmonic": 13, "four_phonon_percent_of_heat_carrying_phonons_scattering": 13, "tunnelling_percent_of_conductivity": 16}, "ground_state": {"method": "r²SCAN", "program": "dft", "energy_above_hull_meV_per_atom": 0, "magnetic_order": "none"}, "notes_on_the_results": {"notes": ["The isotopes' scattering is by Tamura's formula, with each atom's density of modes from our own sum over 6,944 wavevectors, in place of phono3py's widths.", "The four-phonon rates are our own sum of the golden rule. Beside the quartic constants, their amplitude has the cubic ones in second order, which cancel much of the quartic term where stiff bonds swing.", "Resonances, which the three-phonon rates already count, are subtracted from the four-phonon ones, and a rate that then falls below zero is set to zero.", "The conductivity may not be converged, since the mesh of phonons has only 90 wavevectors.", "The conductivity would be 15% higher without four-phonon scattering, and unchanged in the relaxation-time approximation.", "Our own correction for the longest sound waves, which phono3py's mesh samples poorly, gives 19% of the conductivity.", "The grains' walls are taken to scatter every phonon. The conductivity in grains includes 0.44 W/(m K) of tunnelling, which was calculated again with the walls' scattering added to the modes' widths. The values by axis within one grain include tunnelling.", "Tunnelling isn't calculated again for the mean values without four-phonon scattering and with one isotope of each element, but is held at 0.44 W/(m K).", "By the fitted force constants, the lowest optical mode at Γ is 50 cm⁻¹, moving the atoms mostly along a, with 90% of its kinetic energy on La (33% on La2 and 32% on La3); and the lowest mode of the waves that double the cell, at q = (0, 0, 1/2), is 32 cm⁻¹, with 80% of its kinetic energy on La (28% on La2 and 27% on La1) and 18% on O. Under 40 cm⁻¹ the fit can be off by tens of cm⁻¹, and can hide a weak instability. A mode can be low because its atoms are heavy, so these shares needn't show which atom is held most loosely.", "A separate calculation of its harmonic spectrum, by frozen waves, found no imaginary mode at its own wavevectors."]}, "run_times": {"this_property": ["Drawing of randomly displaced supercells: 9 s on 4 vCPUs (AMD EPYC).", "r²SCAN single point, 74 runs: from 11 s (144 atoms, 1 k-point) to 58 s (240 atoms, 2 k-points) on 16 vCPUs (AMD EPYC), summing to 37 min.", "r²SCAN DFPT permittivity and Born charges with their ground state (48 atoms, 15 k-points, further k-points of its own for the field's response): 23 s on 16 vCPUs (AMD EPYC).", "phono3py and our own script, phonon Boltzmann transport with three-phonon scattering and randomly sampled four-phonon processes, after a fit of force constants to given forces (48 atoms, 90 three-phonon q-points): 37 min on 16 vCPUs (AMD EPYC).", "Together these used 20 vCPU-hours."]}}